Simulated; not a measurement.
{"series": "Ions by the loss of NCO from MCl2(NCO), in the gas", "what_changes": "the central atom, M", "about": "These values are gathered from the members' own records, and the series may have further members that aren't given here. A pair of members is compared in the methods that have both. The methods disagree on it if two put it in opposite orders, each by more than any stated margin, and it's otherwise too close to tell if one is within that margin. Signs are counted likewise. A percentage is null where the mean size is within the margin. Agreement between methods doesn't show that they're right.", "quantities": [{"quantity": "the threshold at 0 K of dissociative attachment, with the electron on what is lost, in eV", "methods_and_checks": ["A threshold is the least energy that an electron has to bring for the parts at rest, with no barrier or resonance calculated, and a negative one means that the step gives out energy. Single points in PySCF, in a triple-zeta basis with diffuse functions (quadruple zeta for CCSD(T)), on ωB97X-D3(BJ) structures, with a shared spin–orbit shift and, unless the value is vertical, zero-point energy. A member may never have been made. Each ion has the lowest form that any start reached. Other isomers weren't searched for, and may lie lower. Thresholds of attachment aren't checked against measurements."], "members": [{"member": "e⁻ + ScCl2(NCO) → ScCl2 + NCO⁻", "note": "ωB97M-V is 0.38 eV from CCSD(T) for this value, so the main value is unsure.", "ωB97M-V": 1.65, "PBE0-D3(BJ)": 1.85, "r²SCAN-D4": 1.88, "B2GP-PLYP-D3(BJ)": 1.92, "CCSD(T)": 2.03}, {"member": "e⁻ + YCl2(NCO) → YCl2 + NCO⁻", "ωB97M-V": 1.85, "PBE0-D3(BJ)": 1.83, "r²SCAN-D4": 1.87, "B2GP-PLYP-D3(BJ)": 1.78, "CCSD(T)": 1.78}, {"member": "e⁻ + LaCl2(NCO) → LaCl2 + NCO⁻", "ωB97M-V": 1.82, "PBE0-D3(BJ)": 1.75, "r²SCAN-D4": 1.73, "B2GP-PLYP-D3(BJ)": 1.71, "CCSD(T)": 1.69}, {"member": "e⁻ + BCl2(NCO) → BCl2 + NCO⁻", "ωB97M-V": 2.26, "PBE0-D3(BJ)": 2.21, "r²SCAN-D4": 2.1, "B2GP-PLYP-D3(BJ)": 2.16, "CCSD(T)": 2.09}, {"member": "e⁻ + AlCl2(NCO) → AlCl2 + NCO⁻", "ωB97M-V": 1.72, "PBE0-D3(BJ)": 1.61, "r²SCAN-D4": 1.64, "B2GP-PLYP-D3(BJ)": 1.67, "CCSD(T)": 1.64}, {"member": "e⁻ + SiCl2(NCO) → SiCl2 + NCO⁻", "ωB97M-V": -0.5, "PBE0-D3(BJ)": -0.11, "r²SCAN-D4": 0.01, "B2GP-PLYP-D3(BJ)": -0.28, "CCSD(T)": -0.45}, {"member": "e⁻ + PCl2(NCO) → PCl2 + NCO⁻", "ωB97M-V": 0.11, "PBE0-D3(BJ)": 0.11, "r²SCAN-D4": 0.06, "B2GP-PLYP-D3(BJ)": 0.04, "CCSD(T)": -0.01}, {"member": "e⁻ + AsCl2(NCO) → AsCl2 + NCO⁻", "ωB97M-V": -0.26, "PBE0-D3(BJ)": -0.19, "r²SCAN-D4": -0.21, "B2GP-PLYP-D3(BJ)": -0.24, "CCSD(T)": -0.29}, {"member": "e⁻ + SbCl2(NCO) → SbCl2 + NCO⁻", "ωB97M-V": -0.17, "PBE0-D3(BJ)": -0.09, "r²SCAN-D4": -0.1, "B2GP-PLYP-D3(BJ)": -0.13, "CCSD(T)": -0.17}], "agreement": {"margin": 0.05, "all methods": {"on_each_member's_sign": {"agree": 7, "disagree": 0, "too_close_to_tell": 2}, "on_each_pair's_order": {"agree": 28, "disagree": 5, "too_close_to_tell": 3}}, "PBE0-D3(BJ) against ωB97M-V": {"on_each_member's_sign": {"agree": 9, "disagree": 0}, "on_each_pair's_order": {"agree": 30, "disagree": 3, "too_close_to_tell": 3}, "mean_difference": 0.0544, "mean_absolute_difference_as_percent_of_the_mean_size": 9.6, "mean_absolute_difference_in_changes_between_members_as_percent_of_their_mean_size": 13.8}, "r²SCAN-D4 against ωB97M-V": {"on_each_member's_sign": {"agree": 8, "disagree": 0, "too_close_to_tell": 1}, "on_each_pair's_order": {"agree": 29, "disagree": 4, "too_close_to_tell": 3}, "mean_difference": 0.0556, "mean_absolute_difference_as_percent_of_the_mean_size": 12.2, "mean_absolute_difference_in_changes_between_members_as_percent_of_their_mean_size": 17.6}, "B2GP-PLYP-D3(BJ) against ωB97M-V": {"on_each_member's_sign": {"agree": 8, "disagree": 0, "too_close_to_tell": 1}, "on_each_pair's_order": {"agree": 30, "disagree": 3, "too_close_to_tell": 3}, "mean_difference": 0.0167, "mean_absolute_difference_as_percent_of_the_mean_size": 9.2, "mean_absolute_difference_in_changes_between_members_as_percent_of_their_mean_size": 12.2}, "CCSD(T) against ωB97M-V": {"on_each_member's_sign": {"agree": 8, "disagree": 0, "too_close_to_tell": 1}, "on_each_pair's_order": {"agree": 31, "disagree": 3, "too_close_to_tell": 2}, "mean_difference": -0.0189, "mean_absolute_difference_as_percent_of_the_mean_size": 10.0, "mean_absolute_difference_in_changes_between_members_as_percent_of_their_mean_size": 13.2}}}, {"quantity": "the threshold at 0 K of dissociative ionisation, in eV", "methods_and_checks": ["A threshold is the least energy that an electron has to bring for the parts at rest, with no barrier or resonance calculated, and a negative one means that the step gives out energy. Single points in PySCF, in a triple-zeta basis with diffuse functions (quadruple zeta for CCSD(T)), on ωB97X-D3(BJ) structures, with a shared spin–orbit shift and, unless the value is vertical, zero-point energy. A member may never have been made. Each ion has the lowest form that any start reached. Other isomers weren't searched for, and may lie lower. The check that follows covers only the members that are marked as within it. On 16 measured thresholds of dissociative ionisation (of halomethanes, three hydrides and three carbonyls), ωB97M-V is off by a mean of 0.25 eV (2.1%), which passes the limit of 3% that was set beforehand, as do its trends."], "members": [{"member": "e⁻ + ScCl2(NCO) → ScCl2⁺ + NCO + 2 e⁻", "ωB97M-V": 12.3, "PBE0-D3(BJ)": 12.27, "r²SCAN-D4": 12.17, "B2GP-PLYP-D3(BJ)": 12.53, "CCSD(T)": 12.53}, {"member": "e⁻ + YCl2(NCO) → YCl2⁺ + NCO + 2 e⁻", "ωB97M-V": 11.89, "PBE0-D3(BJ)": 11.81, "r²SCAN-D4": 11.74, "B2GP-PLYP-D3(BJ)": 12.01, "CCSD(T)": 12.0}, {"member": "e⁻ + LaCl2(NCO) → LaCl2⁺ + NCO + 2 e⁻", "ωB97M-V": 11.16, "PBE0-D3(BJ)": 11.09, "r²SCAN-D4": 11.01, "B2GP-PLYP-D3(BJ)": 11.26, "CCSD(T)": 11.21}, {"member": "e⁻ + BCl2(NCO) → BCl2⁺ + NCO + 2 e⁻", "ωB97M-V": 12.95, "PBE0-D3(BJ)": 13.06, "r²SCAN-D4": 12.93, "B2GP-PLYP-D3(BJ)": 13.06, "CCSD(T)": 13.02}, {"member": "e⁻ + AlCl2(NCO) → AlCl2⁺ + NCO + 2 e⁻", "ωB97M-V": 12.94, "PBE0-D3(BJ)": 12.97, "r²SCAN-D4": 12.95, "B2GP-PLYP-D3(BJ)": 13.08, "CCSD(T)": 13.04}, {"member": "e⁻ + SiCl2(NCO) → SiCl2⁺ + NCO + 2 e⁻", "ωB97M-V": 12.61, "PBE0-D3(BJ)": 12.76, "r²SCAN-D4": 12.69, "B2GP-PLYP-D3(BJ)": 12.81, "CCSD(T)": 12.76}, {"member": "e⁻ + PCl2(NCO) → PCl2⁺ + NCO + 2 e⁻", "ωB97M-V": 12.09, "PBE0-D3(BJ)": 12.22, "r²SCAN-D4": 12.11, "B2GP-PLYP-D3(BJ)": 12.24, "CCSD(T)": 12.16}, {"member": "e⁻ + AsCl2(NCO) → AsCl2⁺ + NCO + 2 e⁻", "ωB97M-V": 11.83, "PBE0-D3(BJ)": 11.89, "r²SCAN-D4": 11.8, "B2GP-PLYP-D3(BJ)": 11.96, "CCSD(T)": 11.9}, {"member": "e⁻ + SbCl2(NCO) → SbCl2⁺ + NCO + 2 e⁻", "ωB97M-V": 11.64, "PBE0-D3(BJ)": 11.65, "r²SCAN-D4": 11.59, "B2GP-PLYP-D3(BJ)": 11.75, "CCSD(T)": 11.69}], "agreement": {"margin": 0.05, "all methods": {"on_each_member's_sign": {"agree": 9, "disagree": 0}, "on_each_pair's_order": {"agree": 33, "disagree": 1, "too_close_to_tell": 2}}, "PBE0-D3(BJ) against ωB97M-V": {"on_each_member's_sign": {"agree": 9, "disagree": 0}, "on_each_pair's_order": {"agree": 33, "disagree": 1, "too_close_to_tell": 2}, "mean_difference": 0.0344, "mean_absolute_difference_as_percent_of_the_mean_size": 0.6, "mean_absolute_difference_in_changes_between_members_as_percent_of_their_mean_size": 14.2}, "r²SCAN-D4 against ωB97M-V": {"on_each_member's_sign": {"agree": 9, "disagree": 0}, "on_each_pair's_order": {"agree": 34, "disagree": 1, "too_close_to_tell": 1}, "mean_difference": -0.0467, "mean_absolute_difference_as_percent_of_the_mean_size": 0.6, "mean_absolute_difference_in_changes_between_members_as_percent_of_their_mean_size": 13.4}, "B2GP-PLYP-D3(BJ) against ωB97M-V": {"on_each_member's_sign": {"agree": 9, "disagree": 0}, "on_each_pair's_order": {"agree": 34, "disagree": 0, "too_close_to_tell": 2}, "mean_difference": 0.143, "mean_absolute_difference_as_percent_of_the_mean_size": 1.2, "mean_absolute_difference_in_changes_between_members_as_percent_of_their_mean_size": 6.8}, "CCSD(T) against ωB97M-V": {"on_each_member's_sign": {"agree": 9, "disagree": 0}, "on_each_pair's_order": {"agree": 35, "disagree": 0, "too_close_to_tell": 1}, "mean_difference": 0.1, "mean_absolute_difference_as_percent_of_the_mean_size": 0.8, "mean_absolute_difference_in_changes_between_members_as_percent_of_their_mean_size": 8.7}}}, {"quantity": "the threshold at 0 K of dissociative attachment, with the electron on what remains, in eV", "methods_and_checks": ["A threshold is the least energy that an electron has to bring for the parts at rest, with no barrier or resonance calculated, and a negative one means that the step gives out energy. Single points in PySCF, in a triple-zeta basis with diffuse functions (quadruple zeta for CCSD(T)), on ωB97X-D3(BJ) structures, with a shared spin–orbit shift and, unless the value is vertical, zero-point energy. A member may never have been made. Each ion has the lowest form that any start reached. Other isomers weren't searched for, and may lie lower. Thresholds of attachment aren't checked against measurements."], "members": [{"member": "e⁻ + ScCl2(NCO) → ScCl2⁻ + NCO", "note": "In the reference determinant of CCSD(T), ScCl2⁻ is a mixture of spins (⟨S²⟩ is 0.34, against 0.00 for a pure singlet), which makes CCSD(T) less sure.", "ωB97M-V": 3.56, "PBE0-D3(BJ)": 3.76, "r²SCAN-D4": 3.79, "B2GP-PLYP-D3(BJ)": 3.89, "CCSD(T)": 3.85}, {"member": "e⁻ + YCl2(NCO) → YCl2⁻ + NCO", "ωB97M-V": 3.74, "PBE0-D3(BJ)": 3.88, "r²SCAN-D4": 4.03, "B2GP-PLYP-D3(BJ)": 3.86, "CCSD(T)": 3.72}, {"member": "e⁻ + LaCl2(NCO) → LaCl2⁻ + NCO", "ωB97M-V": 4.02, "PBE0-D3(BJ)": 4.04, "r²SCAN-D4": 3.89, "B2GP-PLYP-D3(BJ)": 4.04, "CCSD(T)": 3.81}, {"member": "e⁻ + BCl2(NCO) → BCl2⁻ + NCO", "ωB97M-V": 4.32, "PBE0-D3(BJ)": 4.46, "r²SCAN-D4": 4.36, "B2GP-PLYP-D3(BJ)": 4.53, "CCSD(T)": 4.24}, {"member": "e⁻ + AlCl2(NCO) → AlCl2⁻ + NCO", "ωB97M-V": 2.78, "PBE0-D3(BJ)": 2.8, "r²SCAN-D4": 2.9, "B2GP-PLYP-D3(BJ)": 3.02, "CCSD(T)": 2.87}, {"member": "e⁻ + SiCl2(NCO) → SiCl2⁻ + NCO", "ωB97M-V": 1.91, "PBE0-D3(BJ)": 2.0, "r²SCAN-D4": 2.02, "B2GP-PLYP-D3(BJ)": 2.14, "CCSD(T)": 1.97}, {"member": "e⁻ + PCl2(NCO) → PCl2⁻ + NCO", "ωB97M-V": 1.97, "PBE0-D3(BJ)": 2.05, "r²SCAN-D4": 2.0, "B2GP-PLYP-D3(BJ)": 2.11, "CCSD(T)": 1.94}, {"member": "e⁻ + AsCl2(NCO) → AsCl2⁻ + NCO", "note": "The methods disagree on the spin of AsCl2⁻: the triplet is lower in r²SCAN-D4, by up to 0.04 eV. The relaxed AsCl2⁻ is taken as the singlet in every method.", "ωB97M-V": 1.46, "PBE0-D3(BJ)": 1.56, "r²SCAN-D4": 1.53, "B2GP-PLYP-D3(BJ)": 1.65, "CCSD(T)": 1.5}, {"member": "e⁻ + SbCl2(NCO) → SbCl2⁻ + NCO", "note": "The methods disagree on the spin of SbCl2⁻: the triplet is lower in PBE0-D3(BJ) and r²SCAN-D4, by up to 0.10 eV. The relaxed SbCl2⁻ is taken as the singlet in every method.", "ωB97M-V": 1.43, "PBE0-D3(BJ)": 1.53, "r²SCAN-D4": 1.52, "B2GP-PLYP-D3(BJ)": 1.64, "CCSD(T)": 1.52}], "agreement": {"margin": 0.05, "all methods": {"on_each_member's_sign": {"agree": 9, "disagree": 0}, "on_each_pair's_order": {"agree": 31, "disagree": 2, "too_close_to_tell": 3}}, "PBE0-D3(BJ) against ωB97M-V": {"on_each_member's_sign": {"agree": 9, "disagree": 0}, "on_each_pair's_order": {"agree": 34, "disagree": 0, "too_close_to_tell": 2}, "mean_difference": 0.0989, "mean_absolute_difference_as_percent_of_the_mean_size": 3.5, "mean_absolute_difference_in_changes_between_members_as_percent_of_their_mean_size": 4.9}, "r²SCAN-D4 against ωB97M-V": {"on_each_member's_sign": {"agree": 9, "disagree": 0}, "on_each_pair's_order": {"agree": 33, "disagree": 1, "too_close_to_tell": 2}, "mean_difference": 0.0944, "mean_absolute_difference_as_percent_of_the_mean_size": 4.4, "mean_absolute_difference_in_changes_between_members_as_percent_of_their_mean_size": 10.1}, "B2GP-PLYP-D3(BJ) against ωB97M-V": {"on_each_member's_sign": {"agree": 9, "disagree": 0}, "on_each_pair's_order": {"agree": 33, "disagree": 0, "too_close_to_tell": 3}, "mean_difference": 0.188, "mean_absolute_difference_as_percent_of_the_mean_size": 6.7, "mean_absolute_difference_in_changes_between_members_as_percent_of_their_mean_size": 7.3}, "CCSD(T) against ωB97M-V": {"on_each_member's_sign": {"agree": 9, "disagree": 0}, "on_each_pair's_order": {"agree": 32, "disagree": 1, "too_close_to_tell": 3}, "mean_difference": 0.0256, "mean_absolute_difference_as_percent_of_the_mean_size": 3.6, "mean_absolute_difference_in_changes_between_members_as_percent_of_their_mean_size": 11.6}}}]}